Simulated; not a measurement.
{"formula": "In3AlP4", "space_group": "P-43m", "property": "phonon spectrum", "method": {"name": "harmonic phonons by finite displacements in r²SCAN", "program": "The DFT code for the forces and phonopy 4.13 for the interpolation, with our own scripts for the force constants and sums", "known_error": "In our tests of r²SCAN on insulators without moments, the highest optical frequency at Γ, without any longitudinal shift, was typically 1.3% from the measured one (91 crystals) and the entropy at 298 K 1.2% (62), with nine in ten within about 6 and 4%, but one soft polar mode was 30% too low."}, "notes": ["The force constants are from frozen waves at 6 distinct wavevectors, on a superlattice that is at least 20 Å across.", "The LO–TO splitting is from Born charges and ε∞ found by perturbation theory with r²SCAN.", "The optical frequencies at Γ are without the shift of the longitudinal modes.", "The sums over the modes are given whether or not the crystal survives to each temperature, and leave out anharmonicity and thermal expansion.", "An instability between the calculated wavevectors could be missed, as could a weak one to a uniform strain.", "The Debye temperature is that of a Debye spectrum with the same mean frequency, and can lie far from the usual one, which rests on the sound waves.", "The dispersion's lines are in the reciprocal axes of the conventional cell, and run from Γ up to the wave that doubles the primitive cell. A point with * is interpolated, which is least sure for the lowest branches, and can make a real mode imaginary. At ζ = 0 the longitudinal modes have their shift for that direction.", "The remaining notes are on the crystal's structure and ground state.", "The gap in r²SCAN is typically 20 to 30% too narrow, by our tests."], "values": {"has_imaginary_modes": false, "highest_frequency_cm-1": 424, "optical_frequencies_at_gamma_cm-1": [70, 70, 70, 97, 97, 97, 231, 231, 231, 308, 308, 308, 322, 322, 322, 331, 331, 337, 394, 394, 394], "highest_longitudinal_frequency_at_gamma_cm-1": 418, "frequencies_at_zone_boundary_cm-1": {"R": [56, 56, 56, 59, 59, 78, 78, 78, 166, 226, 226, 226, 306, 306, 309, 309, 309, 336, 336, 336, 346, 396, 396, 396], "X": [64, 64, 74, 74, 84, 99, 117, 117, 123, 192, 217, 217, 302, 309, 309, 310, 322, 322, 341, 346, 350, 386, 386, 424], "M": [65, 67, 77, 77, 92, 101, 101, 117, 141, 204, 204, 210, 301, 310, 310, 310, 313, 326, 343, 347, 347, 387, 387, 417]}, "dispersion_cm-1": {"(ζ, 0, 0)": {"ζ = 0": [0, 0, 0, 70, 70, 70, 97, 97, 97, 231, 231, 235, 308, 308, 322, 322, 322, 325, 331, 331, 337, 394, 394, 418], "ζ = 1/8*": [23, 23, 35, 72, 72, 73, 99, 99, 100, 229, 229, 230, 308, 308, 315, 321, 322, 322, 332, 336, 339, 393, 393, 418], "ζ = 1/4*": [43, 43, 68, 74, 74, 79, 106, 106, 107, 216, 224, 224, 308, 309, 309, 316, 322, 322, 335, 343, 344, 391, 391, 419], "ζ = 3/8*": [58, 58, 75, 75, 83, 93, 114, 114, 116, 200, 219, 219, 303, 309, 309, 311, 322, 322, 339, 345, 349, 388, 388, 422], "ζ = 1/2": [64, 64, 74, 74, 84, 99, 117, 117, 123, 192, 217, 217, 302, 309, 309, 310, 322, 322, 341, 346, 350, 386, 386, 424]}, "(ζ, ζ, 0)": {"ζ = 0": [0, 0, 0, 70, 70, 70, 97, 97, 97, 231, 231, 235, 308, 308, 322, 322, 322, 325, 331, 331, 337, 394, 394, 418], "ζ = 1/8*": [25, 35, 53, 71, 74, 77, 97, 101, 106, 225, 227, 228, 307, 308, 315, 318, 321, 322, 335, 338, 341, 393, 393, 418], "ζ = 1/4": [45, 61, 74, 82, 83, 95, 96, 109, 124, 210, 213, 221, 305, 308, 312, 313, 319, 320, 342, 344, 346, 388, 390, 419], "ζ = 3/8*": [59, 72, 78, 80, 85, 98, 105, 115, 136, 201, 205, 214, 304, 308, 309, 312, 316, 323, 344, 346, 348, 385, 388, 419], "ζ = 1/2": [65, 67, 77, 77, 92, 101, 101, 117, 141, 204, 204, 210, 301, 310, 310, 310, 313, 326, 343, 347, 347, 387, 387, 417]}, "(ζ, ζ, ζ)": {"ζ = 0": [0, 0, 0, 70, 70, 70, 97, 97, 97, 231, 231, 235, 308, 308, 322, 322, 322, 325, 331, 331, 337, 394, 394, 418], "ζ = 1/8*": [32, 32, 67, 70, 78, 78, 99, 99, 112, 224, 224, 224, 307, 307, 316, 316, 320, 321, 339, 339, 342, 392, 392, 417], "ζ = 1/4*": [51, 51, 68, 82, 82, 99, 99, 108, 140, 206, 214, 214, 307, 307, 312, 312, 316, 323, 343, 344, 344, 391, 391, 414], "ζ = 3/8*": [58, 58, 62, 73, 73, 84, 84, 100, 156, 216, 219, 219, 306, 306, 311, 311, 311, 334, 340, 340, 340, 393, 393, 404], "ζ = 1/2": [56, 56, 56, 59, 59, 78, 78, 78, 166, 226, 226, 226, 306, 306, 309, 309, 309, 336, 336, 336, 346, 396, 396, 396]}}, "density_of_states": {"bin_width_cm-1": 25, "percent_of_modes": [0, 1, 12, 14, 7, 3, 0, 1, 11, 1, 0, 0, 24, 14, 0, 8, 4]}, "mean_frequency_cm-1": 230, "mean_frequency_by_element_cm-1": {"In": 123, "Al": 295, "P": 294}, "debye_temperature_of_the_mean_frequency_K": 441, "widest_gap_cm-1": 66, "branch_groups": [{"branches": 9, "range_cm-1": [0, 166], "kinetic_energy_percent": {"In": 80, "P": 15}}, {"branches": 3, "range_cm-1": [192, 235], "kinetic_energy_percent": {"P": 37, "Al": 35, "In": 28}}, {"branches": 9, "range_cm-1": [301, 350], "kinetic_energy_percent": {"P": 90, "In": 10}}, {"branches": 3, "range_cm-1": [385, 424], "kinetic_energy_percent": {"Al": 52, "P": 47}}], "zero_point_energy_meV_per_atom": 42.8, "vibrational_free_energy_meV_per_atom": {"50 K": 42, "100 K": 39, "200 K": 23, "298 K": -2, "600 K": -120, "1000 K": -335}, "vibrational_entropy_J_per_K_mol_atoms": {"50 K": 3.4, "100 K": 9.5, "200 K": 20.5, "298 K": 28.8, "600 K": 45.1, "1000 K": 57.6}, "isochoric_heat_capacity_J_per_K_mol_atoms": {"50 K": 6.1, "100 K": 12.0, "200 K": 19.3, "298 K": 22.0, "600 K": 24.2, "1000 K": 24.7}, "isochoric_specific_heat_at_298_K_J_per_g_K": 0.356, "mean_on_site_force_constant_N_per_m": {"In": 146, "Al": 159, "P": 172}, "rms_displacement_along_one_axis_at_298_K_Å": {"In": 0.096, "Al": 0.091, "P": 0.089}, "rms_displacement_along_one_axis_at_0_K_Å": {"In": 0.04, "Al": 0.052, "P": 0.049}}, "structure": {"cell": {"a": 5.793}, "sites": [["In", "3c", 0, 0.5, 0.5], ["Al", "1a", 0, 0, 0], ["P", "4e", 0.2386, 0.2386, 0.2386]], "relaxed_in": "r²SCAN", "starting_structure": "a calculated one from the Alexandria database"}, "ground_state": {"method": "r²SCAN", "program": "dft", "energy_above_hull_meV_per_atom": 9, "magnetic_order": "none"}, "notes_on_the_results": {"notes": ["The zone's boundary is listed only where a wave doubles the cell. The softest mode there has 82% of its kinetic energy on In and 18% on P. In moves furthest."]}, "run_times": {"this_property": ["r²SCAN single point, 5 runs (8 atoms, 128 k-points): 13 to 26 s each on 4 vCPUs, summing to 82 s.", "r²SCAN single point, 24 runs: from 8 s (16 atoms, 4×4×4 k-mesh) to 22 s (32 atoms, 32 k-points) on 16 vCPUs (AMD EPYC), summing to 6.3 min.", "r²SCAN DFPT permittivity and Born charges with their ground state (8 atoms, 5×5×5 k-mesh, further k-points of its own for the field's response): 28 s on 4 vCPUs (AMD EPYC).", "phonopy, phonon spectrum and thermal properties from given force constants (8 atoms): 2 s on 4 vCPUs (AMD EPYC).", "phonopy, phonon density of states from given force constants (8 atoms): 2 s on 4 vCPUs (AMD EPYC).", "phonopy, phonon dispersion from given force constants (8 atoms): 1 s on 4 vCPUs (AMD EPYC).", "Together these used 1.8 vCPU-hours."]}}